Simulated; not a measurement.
{"material": "amorphous ScTaO₄ on monolayer MoS₂", "family": "amorphous insulators on monolayer channels", "design": {"channel": "MoS2", "host": "Ta", "guest": "Sc", "share": 0.5, "nitrogen": 0}, "what": "one periodic stack of amorphous ScTaO₄ and monolayer MoS₂, with two interfaces", "formula": "Mo12Sc19Ta19H8O80S24", "method": "A stack is periodic, with one perfect trigonal prismatic sheet of 12 formula units between the two faces of a film of the insulator. The film was melted and quenched alone by the learned potential PET-MAD, with every mass set to 25 u, and four hydrogens on each face, which extra anions balance (two H₂O in an oxide). Restraints kept it within 21 Å, the anions apart, and each hydrogen on an anion near its face. That potential, with D3's dispersion, laid the sheet on the film and set the stack's height. Then r²SCAN+rVV10 relaxed its atoms for up to about eight steps at Γ, and r²SCAN at one other k-point lined up the sheet and the film's middle by the potentials at their atoms. The insulator's edges are medians over 6 cells of the glass alone, which PET-MAD quenched and r²SCAN relaxed. They are from PBE0 with 1/ε∞ of exact exchange, in one snapshot of PET-MAD's zero-point and 300 K vibrations. The sheet is cut from the 2H crystal, as r²SCAN+rVV10 relaxes that. Its edges are the free sheet's in HSE06, each moved as spin–orbit coupling moves r²SCAN's. The code is our DFT code, but for the crystal, the spin–orbit shifts and the glass's ε∞, which are VASP's.", "check_against_measurements": {"summary": "This method failed its check, against 20 barriers for holes by photoemission on MoS₂ and WS₂ of one or more layers. A change of insulator was 1.31 eV off (root mean square), where 0.5 was allowed and predicting no change gives 1.28. The values were 1.0 eV off, and the worst, one each of TiO₂ and ZnO, 2.5 eV. Three changes of channel on silica were 0.95 eV off, against 0.57. Six conduction edges by internal photoemission were from 0.4 eV too low to 1.4 eV too high. These figures are from before hydrogen was tethered to the anions in the melt. The channel's gap, which the barrier for electrons subtracts, is unchecked, as are the density, the permittivity and the bonds.", "properties": {}}, "caveats": ["The barriers rest on the dipoles of the film's faces, which the potential and the assumed amount of hydrogen set, and the standard errors leave that out. The potential feels no long-range field, and nothing keeps a film unpolarised. So a stack's barriers are for the film's middle, between faces whose own can differ by 2 eV. An insulator that is grown on a sheet may meet it quite differently, and its screening of the sheet's gap isn't included.", "A stack has a gap if r²SCAN gives it over 0.3 eV at its one k-point. The others are averaged in, and the mean is unsound if they are the majority.", "By our own rule, a cell is partly crystallised if its cations' strongest Bragg peak is over half a perfect crystal's. Glassy ones have 0.15 to 0.4 of it, and some lie between.", "The hybrid's gaps of these glasses can miss those of real films by about 2 eV either way. Silica's is 9.9 eV against a measured 8.9 (Afanas'ev and Stesmans, 2000).", "The quick quench leaves defects in some films, such as molecules of water, or silicon with under four anions."], "this_stack": {"electron_barrier_ev": 1.747, "hole_barrier_ev": 1.911, "r2scan_gap_at_one_k_point_ev": 2.131}, "mean_of_all_stacks": {"electron_barrier_ev": 1.672, "hole_barrier_ev": 1.987, "percent_with_a_gap": 100.0}, "partly_crystallised": false, "strongest_bragg_peak_of_the_cations": 0.252, "closest_pair_across_without_hydrogen": {"atoms": "S–O", "angstrom": 3.25}, "hydrogens_on_no_anion": 0, "quench_ps": 13.8, "structure_from_learned_potential": {"lattice_angstrom": [[11.0, 0.0, 0.0], [-5.5, 9.526, 0.0], [0.0, 0.0, 26.291]], "sites_fractional": [["Mo", 0.1736, 0.663, 0.0471], ["S", 0.8402, 0.3303, 0.9888], ["S", 0.8396, 0.3301, 0.1063], ["Mo", 0.3402, 0.9966, 0.0469], ["S", 0.0068, 0.663, 0.9879], ["S", 0.0068, 0.6637, 0.1062], ["Mo", 0.1744, 0.1636, 0.047], ["S", 0.8402, 0.8299, 0.9876], ["S", 0.8394, 0.8295, 0.1058], ["Mo", 0.3391, 0.4954, 0.0464], ["S", 0.0085, 0.1656, 0.9885], ["S", 0.0072, 0.1635, 0.1061], ["Mo", 0.5063, 0.8287, 0.0462], ["S", 0.1726, 0.4969, 0.9878], ["S", 0.1745, 0.4974, 0.1062], ["Mo", 0.5063, 0.3294, 0.0468], ["S", 0.174, 0.997, 0.9877], ["S", 0.1738, 0.9969, 0.1061], ["Mo", 0.6731, 0.6623, 0.0463], ["S", 0.3399, 0.3293, 0.9874], ["S", 0.3402, 0.3301, 0.1059], ["Mo", 0.8406, 0.9966, 0.0467], ["S", 0.5061, 0.6619, 0.9871], ["S", 0.5064, 0.6613, 0.1048], ["Mo", 0.6725, 0.1628, 0.0471], ["S", 0.3392, 0.8296, 0.9877], ["S", 0.3407, 0.8302, 0.106], ["Mo", 0.8397, 0.497, 0.0472], ["S", 0.5063, 0.1629, 0.9877], ["S", 0.5062, 0.1632, 0.1062], ["Mo", 0.007, 0.83, 0.0468], ["S", 0.6733, 0.4956, 0.9877], ["S", 0.6727, 0.4967, 0.1059], ["Mo", 0.0078, 0.3313, 0.0474], ["S", 0.674, 0.9973, 0.9875], ["S", 0.6737, 0.9957, 0.1054], ["O", 0.0803, 0.1825, 0.3097], ["Sc", 0.7767, 0.4052, 0.7179], ["O", 0.8409, 0.3021, 0.8673], ["O", 0.7447, 0.9708, 0.3855], ["Sc", 0.8061, 0.6841, 0.5011], ["Ta", 0.375, 0.1124, 0.5436], ["Ta", 0.5983, 0.0205, 0.617], ["Sc", 0.5835, 0.4467, 0.6164], ["O", 0.9506, 0.8903, 0.4561], ["O", 0.3068, 0.6702, 0.401], ["O", 0.9601, 0.8982, 0.3442], ["O", 0.3634, 0.8705, 0.2804], ["O", 0.7061, 0.7854, 0.5096], ["Sc", 0.4002, 0.1181, 0.8167], ["O", 0.1305, 0.7627, 0.4608], ["Ta", 0.1449, 0.4812, 0.6975], ["O", 0.3538, 0.5336, 0.7004], ["O", 0.2403, 0.8427, 0.3641], ["Ta", 0.4794, 0.406, 0.4513], ["Ta", 0.1968, 0.522, 0.5627], ["O", 0.494, 0.0401, 0.3999], ["O", 0.655, 0.7505, 0.7467], ["O", 0.9833, 0.4987, 0.6837], ["O", 0.7621, 0.952, 0.2825], ["Ta", 0.5708, 0.9055, 0.2666], ["Ta", 0.2313, 0.2101, 0.3676], ["O", 0.9129, 0.0686, 0.8738], ["O", 0.7788, 0.1454, 0.5803], ["O", 0.7311, 0.5604, 0.5646], ["O", 0.2505, 0.9176, 0.8296], ["O", 0.5316, 0.0948, 0.5681], ["O", 0.0619, 0.2832, 0.6847], ["O", 0.019, 0.625, 0.8392], ["Ta", 0.3814, 0.155, 0.6777], ["Ta", 0.0615, 0.8049, 0.8247], ["O", 0.0341, 0.3401, 0.5876], ["O", 0.3131, 0.2084, 0.8563], ["Ta", 0.902, 0.0267, 0.335], ["O", 0.0283, 0.4375, 0.4011], ["Ta", 0.7014, 0.9292, 0.7252], ["Sc", 0.8258, 0.7355, 0.708], ["Sc", 0.058, 0.8381, 0.3967], ["O", 0.9437, 0.1092, 0.5005], ["O", 0.432, 0.5476, 0.4655], ["O", 0.8824, 0.9588, 0.7079], ["O", 0.2936, 0.6968, 0.5211], ["Sc", 0.8986, 0.5862, 0.6073], ["O", 0.5966, 0.0655, 0.3149], ["O", 0.2417, 0.9244, 0.5863], ["O", 0.2028, 0.0516, 0.4144], ["O", 0.7377, 0.5516, 0.7402], ["O", 0.1583, 0.5201, 0.7659], ["O", 0.2418, 0.3964, 0.3652], ["O", 0.4831, 0.3454, 0.6929], ["O", 0.7599, 0.1003, 0.6725], ["O", 0.3055, 0.0962, 0.7453], ["O", 0.3415, 0.9598, 0.4992], ["O", 0.8675, 0.4291, 0.4905], ["O", 0.5992, 0.2325, 0.7666], ["O", 0.5571, 0.1211, 0.8565], ["O", 0.4879, 0.0682, 0.6651], ["O", 0.5377, 0.8456, 0.5865], ["O", 0.9586, 0.0417, 0.6072], ["Sc", 0.0616, 0.9329, 0.6023], ["O", 0.601, 0.0366, 0.2131], ["O", 0.9136, 0.6328, 0.3982], ["O", 0.4387, 0.3319, 0.3866], ["O", 0.4118, 0.4543, 0.7957], ["O", 0.1531, 0.552, 0.3], ["O", 0.2326, 0.5956, 0.6353], ["O", 0.6964, 0.0245, 0.7836], ["O", 0.6729, 0.5194, 0.4547], ["O", 0.1404, 0.3732, 0.8607], ["Ta", 0.7056, 0.1897, 0.8111], ["O", 0.4116, 0.2327, 0.6047], ["O", 0.0064, 0.8369, 0.7597], ["Ta", 0.1689, 0.784, 0.5297], ["Sc", 0.7566, 0.9551, 0.462], ["Ta", 0.2971, 0.712, 0.3292], ["O", 0.9906, 0.7752, 0.5464], ["Sc", 0.5212, 0.5262, 0.7316], ["Sc", 0.4533, 0.667, 0.6418], ["Ta", 0.0869, 0.088, 0.4683], ["O", 0.9446, 0.7604, 0.6476], ["O", 0.1185, 0.4184, 0.5009], ["Sc", 0.8977, 0.2669, 0.5129], ["Sc", 0.392, 0.0272, 0.3303], ["O", 0.4786, 0.7445, 0.3167], ["Ta", 0.8768, 0.4608, 0.4208], ["O", 0.5463, 0.8634, 0.6806], ["O", 0.9734, 0.8624, 0.8714], ["O", 0.8687, 0.3413, 0.7745], ["O", 0.6076, 0.6177, 0.6567], ["O", 0.0272, 0.1336, 0.4003], ["Sc", 0.0639, 0.3597, 0.3316], ["Ta", 0.2488, 0.3158, 0.8241], ["O", 0.2986, 0.1376, 0.3185], ["Sc", 0.2301, 0.4747, 0.4335], ["Sc", 0.504, 0.7217, 0.5171], ["Sc", 0.0932, 0.0416, 0.7312], ["Sc", 0.0276, 0.4507, 0.8251], ["Sc", 0.3682, 0.8602, 0.4378], ["O", 0.5439, 0.8696, 0.4672], ["O", 0.3835, 0.5492, 0.5725], ["Ta", 0.6934, 0.1279, 0.3826], ["O", 0.4624, 0.2678, 0.5001], ["O", 0.735, 0.4192, 0.6436], ["O", 0.7246, 0.3177, 0.3849], ["O", 0.7554, 0.3074, 0.2501], ["O", 0.8622, 0.2057, 0.3375], ["Ta", 0.9318, 0.1792, 0.6301], ["O", 0.2454, 0.2836, 0.4527], ["O", 0.0683, 0.6014, 0.5671], ["O", 0.7647, 0.153, 0.4532], ["O", 0.1829, 0.0694, 0.6615], ["O", 0.1784, 0.0778, 0.5314], ["O", 0.1212, 0.1918, 0.7772], ["O", 0.5151, 0.7678, 0.2146], ["H", 0.6474, 0.1371, 0.2201], ["H", 0.5056, 0.7871, 0.1797], ["H", 0.8438, 0.3783, 0.2365], ["H", 0.7766, 0.2677, 0.2794], ["H", 0.981, 0.1686, 0.8725], ["H", 0.9601, 0.9453, 0.8731], ["H", 0.8736, 0.0564, 0.9076], ["H", 0.8139, 0.2908, 0.9028]]}, "structure_after_r2scan": {"lattice_angstrom": [[11.0, 0.0, 0.0], [-5.5, 9.526, 0.0], [0.0, 0.0, 26.291]], "sites_fractional": [["Mo", 0.2615, 0.7337, 0.0407], ["S", 0.9283, 0.4001, 0.9816], ["S", 0.9281, 0.4008, 0.1003], ["Mo", 0.428, 0.0669, 0.041], ["S", 0.095, 0.734, 0.9812], ["S", 0.0946, 0.7335, 0.1001], ["Mo", 0.2613, 0.2337, 0.0409], ["S", 0.9286, 0.9014, 0.9819], ["S", 0.9282, 0.9003, 0.1004], ["Mo", 0.4281, 0.5671, 0.0408], ["S", 0.0943, 0.233, 0.9818], ["S", 0.095, 0.2339, 0.1006], ["Mo", 0.5942, 0.9005, 0.0408], ["S", 0.2613, 0.5668, 0.9814], ["S", 0.2617, 0.5673, 0.1003], ["Mo", 0.5947, 0.4008, 0.0408], ["S", 0.2617, 0.067, 0.9815], ["S", 0.2614, 0.0672, 0.1003], ["Mo", 0.7618, 0.734, 0.0407], ["S", 0.4278, 0.4003, 0.9814], ["S", 0.4281, 0.4007, 0.1002], ["Mo", 0.9282, 0.0674, 0.0413], ["S", 0.5948, 0.7339, 0.9813], ["S", 0.595, 0.7341, 0.0998], ["Mo", 0.7611, 0.2341, 0.0411], ["S", 0.4276, 0.9003, 0.9813], ["S", 0.4274, 0.8997, 0.1003], ["Mo", 0.9279, 0.5672, 0.0406], ["S", 0.5943, 0.2338, 0.9816], ["S", 0.5946, 0.2343, 0.1005], ["Mo", 0.095, 0.9006, 0.0409], ["S", 0.7611, 0.5671, 0.9811], ["S", 0.7616, 0.5674, 0.1001], ["Mo", 0.095, 0.4002, 0.041], ["S", 0.7612, 0.0674, 0.9819], ["S", 0.761, 0.0672, 0.1005], ["O", 0.0623, 0.1685, 0.3137], ["Sc", 0.7715, 0.4055, 0.7157], ["O", 0.7743, 0.2576, 0.8617], ["O", 0.7249, 0.9559, 0.3872], ["Sc", 0.793, 0.6699, 0.4964], ["Ta", 0.3625, 0.0959, 0.5493], ["Ta", 0.5776, 0.9999, 0.6189], ["Sc", 0.5631, 0.4331, 0.6179], ["O", 0.9382, 0.8751, 0.4589], ["O", 0.2894, 0.6564, 0.403], ["O", 0.941, 0.881, 0.3474], ["O", 0.3483, 0.853, 0.2809], ["O", 0.6873, 0.7658, 0.5067], ["Sc", 0.3028, 0.095, 0.8314], ["O", 0.1264, 0.7512, 0.4615], ["Ta", 0.1325, 0.4446, 0.7048], ["O", 0.3422, 0.5406, 0.7106], ["O", 0.2232, 0.8282, 0.3643], ["Ta", 0.4554, 0.3848, 0.4547], ["Ta", 0.1754, 0.4969, 0.5668], ["O", 0.4763, 0.027, 0.3996], ["O", 0.6395, 0.7416, 0.75], ["O", 0.9837, 0.4773, 0.6973], ["O", 0.7469, 0.9352, 0.285], ["Ta", 0.5557, 0.888, 0.2683], ["Ta", 0.2095, 0.1911, 0.3711], ["O", 0.8368, 0.005, 0.8624], ["O", 0.7622, 0.1122, 0.5826], ["O", 0.7045, 0.5492, 0.5627], ["O", 0.1605, 0.898, 0.8463], ["O", 0.5259, 0.0841, 0.5683], ["O", 0.0562, 0.2498, 0.6877], ["O", 0.9789, 0.5938, 0.8268], ["Ta", 0.38, 0.1469, 0.6883], ["Ta", 0.9896, 0.7653, 0.8225], ["O", 0.0111, 0.3127, 0.5927], ["O", 0.2618, 0.222, 0.8705], ["Ta", 0.8838, 0.0104, 0.338], ["O", 0.0032, 0.4271, 0.4056], ["Ta", 0.6746, 0.9159, 0.728], ["Sc", 0.8009, 0.7253, 0.7051], ["Sc", 0.0436, 0.8251, 0.3999], ["O", 0.9234, 0.0883, 0.5033], ["O", 0.4124, 0.5298, 0.4672], ["O", 0.8601, 0.9561, 0.7075], ["O", 0.2736, 0.67, 0.5227], ["Sc", 0.8747, 0.5775, 0.5997], ["O", 0.5823, 0.0505, 0.3154], ["O", 0.2293, 0.903, 0.5881], ["O", 0.1847, 0.0353, 0.4181], ["O", 0.724, 0.5462, 0.741], ["O", 0.1234, 0.4262, 0.7768], ["O", 0.2177, 0.3787, 0.3712], ["O", 0.4502, 0.3417, 0.6927], ["O", 0.7371, 0.0873, 0.6746], ["O", 0.2843, 0.0908, 0.7539], ["O", 0.3299, 0.9444, 0.5026], ["O", 0.8448, 0.4073, 0.4977], ["O", 0.576, 0.2204, 0.7402], ["O", 0.4945, 0.1336, 0.8429], ["O", 0.4591, 0.0381, 0.6643], ["O", 0.5127, 0.823, 0.5881], ["O", 0.9458, 0.0178, 0.6093], ["Sc", 0.0554, 0.9162, 0.6061], ["O", 0.591, 0.0138, 0.2123], ["O", 0.8891, 0.6247, 0.416], ["O", 0.4157, 0.3126, 0.3898], ["O", 0.3843, 0.4331, 0.7988], ["O", 0.1358, 0.5354, 0.3028], ["O", 0.2097, 0.5532, 0.639], ["O", 0.6335, 0.0011, 0.7824], ["O", 0.6498, 0.4863, 0.4574], ["O", 0.0962, 0.3638, 0.8708], ["Ta", 0.6421, 0.1722, 0.7993], ["O", 0.4044, 0.2121, 0.6104], ["O", 0.9804, 0.8314, 0.7569], ["Ta", 0.1587, 0.7661, 0.531], ["Sc", 0.7366, 0.939, 0.4634], ["Ta", 0.2807, 0.6963, 0.3312], ["O", 0.9769, 0.7551, 0.5459], ["Sc", 0.5041, 0.5154, 0.738], ["Sc", 0.4327, 0.6485, 0.6442], ["Ta", 0.0715, 0.0722, 0.4734], ["O", 0.9249, 0.7423, 0.6467], ["O", 0.094, 0.392, 0.505], ["Sc", 0.8768, 0.2432, 0.5178], ["Sc", 0.3764, 0.0119, 0.3295], ["O", 0.463, 0.7298, 0.3196], ["Ta", 0.8492, 0.4436, 0.4288], ["O", 0.5275, 0.8447, 0.6813], ["O", 0.856, 0.7738, 0.8633], ["O", 0.8245, 0.316, 0.7743], ["O", 0.591, 0.6072, 0.6592], ["O", 0.0078, 0.1146, 0.4038], ["Sc", 0.0442, 0.3457, 0.3361], ["Ta", 0.2063, 0.3208, 0.8276], ["O", 0.276, 0.1178, 0.3218], ["Sc", 0.2088, 0.4629, 0.4381], ["Sc", 0.4861, 0.7027, 0.519], ["Sc", 0.0722, 0.0397, 0.7318], ["Sc", 0.9717, 0.4093, 0.829], ["Sc", 0.3536, 0.8496, 0.4391], ["O", 0.5246, 0.8537, 0.4697], ["O", 0.3662, 0.5283, 0.5743], ["Ta", 0.6767, 0.1154, 0.3842], ["O", 0.4389, 0.25, 0.5052], ["O", 0.7263, 0.4174, 0.6425], ["O", 0.7065, 0.3045, 0.3879], ["O", 0.7416, 0.2879, 0.2476], ["O", 0.8441, 0.1903, 0.3397], ["Ta", 0.9118, 0.1487, 0.6344], ["O", 0.2253, 0.2654, 0.4572], ["O", 0.0566, 0.5854, 0.5713], ["O", 0.7457, 0.138, 0.455], ["O", 0.1821, 0.0499, 0.667], ["O", 0.1627, 0.0599, 0.5357], ["O", 0.0881, 0.1559, 0.7909], ["O", 0.5048, 0.7462, 0.2176], ["H", 0.6359, 0.115, 0.2179], ["H", 0.53, 0.7653, 0.1822], ["H", 0.8287, 0.3622, 0.2344], ["H", 0.7643, 0.2508, 0.2774], ["H", 0.9213, 0.0942, 0.8566], ["H", 0.8462, 0.8588, 0.8658], ["H", 0.799, 0.0197, 0.8936], ["H", 0.7409, 0.2276, 0.8959]]}, "definitions": "The barrier for holes is the channel's valence edge less the insulator's, and that for electrons is the insulator's conduction edge less the channel's. By our own rule, the glass's valence edge passes over one filled level for every 20 anions, which in oxides usually puts it 0.2 to 0.7 eV under the highest, and with nitrogen can put it further. Its conduction edge passes over up to as many empty levels that are spread over fewer than ten atoms.", "run_times": ["r²SCAN and HSE06 on the channel in our DFT code, 2 runs (3 to 12 atoms): 8 to 30 s each on 16 vCPUs (AMD EPYC, Intel Xeon).", "melt, quench and vibrations of the glass with PET-MAD, 6 runs (102 atoms): 1,487 to 1,581 s each on 4 vCPUs (AMD EPYC).", "r²SCAN relaxation of the glass in our DFT code, 6 runs (102 atoms): 207 to 460 s each on 16 vCPUs (AMD EPYC).", "levels of the glass in our DFT code, once with HSE06 and twice with dielectric-dependent PBE0, 6 runs (102 atoms): 228 to 411 s each on 16 vCPUs (AMD EPYC).", "melt and quench of the film with PET-MAD, 16 runs (126 atoms): 1,460 to 3,200 s each on 4 vCPUs (AMD EPYC).", "relaxation of the sheet on the film with PET-MAD and D3, 16 runs (162 atoms): 313 to 910 s each on 4 vCPUs (AMD EPYC).", "r²SCAN+rVV10 relaxation of the stack in our DFT code, 15 runs (162 atoms): 59 to 222 s each on 16 vCPUs (AMD EPYC, Intel Xeon).", "r²SCAN+rVV10 relaxation of the stack in our DFT code, with no result as it stopped with an error, 2 runs: 212 to 232 s each on 16 vCPUs (Intel Xeon)."]}